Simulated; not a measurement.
{"formula": "CuRuF7", "space_group": "Imma", "property": "Mössbauer parameters", "of": {"nucleus": "99Ru"}, "method": {"name": "r²SCAN", "program": "dft", "known_error": "In our tests its isomer shifts missed 11 measured ones by 0.06 mm/s on average, of a range of 1.9."}, "notes": ["The parameters are for atoms at rest. Velocities are for the γ ray of 89.4 keV. They are calculated without the U, on the structure and in the magnetic order that r²SCAN+U gave. The coupling is eQVzz, for the excited level's tabulated quadrupole moment Q of +231 mb (Stone, IAEA, INDC(NDS)-0833, 2021).", "The hyperfine field rests on the calculated magnetic order, leaves out its orbital and dipolar parts, which can be as large, and isn't given as a value. In our tests on two oxides, with parallel spins, it was 0.9 and 2.9 times the measured one.", "The isomer shift is against Ru metal, from the density at the nucleus by a straight line that is fitted to the measured shifts of 11 sites. Four of those are complex ions, which we calculated in salts of our own choice. We haven't compared this nucleus's calculated couplings with measured ones.", "The gradients are those of the magnetic state, whose order, uneven filling of the orbitals or slight distortion can give a site a gradient or an asymmetry that the structure's symmetry forbids.", "The gradient at Ru depends on how its open d shell is filled, which spin–orbit coupling, left out here, can change. In our tests on four salts of Fe with nearly degenerate d orbitals, the splittings were mostly 1.6 to 3 times too large.", "The remaining notes are on the crystal's structure and ground state.", "r²SCAN+U can choose the wrong magnetic order, or give one to a crystal that really has none.", "Where Cu is beyond divalent, the gap and the moments can be false: r²SCAN with a U gave both to LaCuO₃, whose films are paramagnetic metals (Wang et al., arXiv:2504.07369, 2025)."], "caution": "The crystal's structure or ground state is in some doubt; see the notes after the results.", "values": {"sites": {"Ru": {"isomer_shift_mm_per_s": 0.03, "quadrupole_coupling_mm_per_s": -0.79, "Vzz_1e21_V_per_m2": -10.2, "asymmetry": 0.11, "Vzz_axis": "towards a neighbouring F", "contact_hyperfine_field_T": null}}}, "structure": {"cell": {"a": 7.017, "b": 11.139, "c": 6.843}, "sites": [["Cu", "4c", 0.25, 0.25, 0.25], ["Ru", "4a", 0, 0, 0], ["F", "4e", 0, 0.25, 0.3364], ["F", "8h", 0, 0.0301, 0.7356], ["F", "16j", 0.1885, 0.1186, 0.0372]], "relaxed_in": "r²SCAN+U (U = 3 eV on Cu)", "starting_structure": "a guess, made by putting other elements into another crystal's structure, and relaxing or resizing it with learned potentials"}, "ground_state": {"method": "r²SCAN+U", "program": "dft", "energy_above_hull_meV_per_atom": 0, "magnetic_order": "antiferromagnetic"}, "notes_on_the_results": {"notes": ["At Ru the calculation gives a contact hyperfine field of size 56.2 T.", "By Löwdin's projections, Ru's d orbitals hold 5.58 electrons, and dxy + dx²−y² − (dxz + dyz)/2 − dz² is −0.06, with z along the axis of Vzz. These counts move charge from anions to cations, so they compare only between sites with like neighbours, and to about 0.03 electron. A positive imbalance makes Vzz more positive, but uneven p orbitals, which aren't counted, often outweigh it.", "The remaining notes are on the crystal's structure and ground state.", "The electrons with a U may settle in several states, and this is the lowest that a search found in this cell.", "The crystal has moments on Ru, which has no U, and in our tests on such compounds the gap in r²SCAN+U was typically a third of HSE06's.", "The ground state leaves out spin–orbit coupling, which is strong on Ru, and can change or remove the moments, and with them the order and any gap."]}, "run_times": {"this_property": ["r²SCAN single point, 3 runs (18 atoms, spin-polarised): from 20 s (32 k-points) to 49 s (144 k-points) on 16 vCPUs (AMD EPYC), summing to 1.9 min.", "r²SCAN single point with electric field gradients (18 atoms, 144 k-points, spin-polarised): 41 s on 16 vCPUs (AMD EPYC).", "Together these used 42 vCPU-minutes."]}}